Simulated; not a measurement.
{"formula": "K3VO(CO3)(O2)2", "space_group": "Cm", "property": "Seebeck coefficient against doping and temperature", "of": {"carriers": "electrons"}, "method": {"name": "Boltzmann equation at a constant relaxation time, on HSE06's bands with spin–orbit coupling, as our own script fitted them to its levels and r²SCAN's", "program": "The DFT code and BoltzTraP2 26.3.1", "known_error": "In our only tests with gaps over 1 eV in r²SCAN, on three oxides and TiCoSb, whose gaps reach 2.2 eV, it fell short of all 14 measured coefficients, typically by a third."}, "notes": ["BoltzTraP2 interpolated the bands from 64 k-points that symmetry leaves distinct, and misses further points near the edges by about 1 meV.", "Each mass is that of one parabolic band with as many electrons and the same conductivity or Seebeck coefficient.", "The values without an axis are for grains of all orientations side by side. In so low a symmetry the axes are the conductivity's principal ones, which are found anew at each doping and temperature.", "While one sign of carrier conducts, the coefficient depends on how the relaxation time changes with energy, and not on its length. The second set of values has scattering in proportion to the density of states, which in doped crystals missed measurements by more, nearly always falling short, and sometimes had the wrong sign.", "The highest power factor is sought among the dopings of 10¹⁷ to 10²¹ per cm³ that give the coefficient the carriers' own sign, and leave the Fermi level within 0.5 eV of the gap.", "Doping only moves the Fermi level in the static crystal's bands, which is crude at 10²¹ per cm³. Phonon drag and polarons are left out, and whether the crystal can be so doped or so heated isn't calculated.", "The remaining notes are on the crystal's structure and ground state.", "In a chromate or an alkali metal's vanadate, the gap in r²SCAN can be too wide, as four were by 15 to 23% in our tests."], "caution": "Some of these results are doubtful; see the notes after them.", "values": {"net_doping_per_cm3": [1e+18, 1e+19, 1e+20, 1e+21], "seebeck_coefficient_microvolt_per_K": {"300 K": [-742, -544, -346, -150], "600 K": [-777, -579, -380, -176], "900 K": [-791, -592, -393, -189]}, "seebeck_coefficient_with_scattering_by_density_of_states_microvolt_per_K": {"300 K": [-687, -489, -292, -105], "600 K": [-749, -550, -352, -150], "900 K": [-772, -573, -374, -171]}, "seebeck_coefficient_by_axis_microvolt_per_K": {"best conducting": {"300 K": [-744, -546, -348, -152], "600 K": [-778, -580, -381, -177], "900 K": [-793, -594, -395, -191]}, "second": {"300 K": [-738, -539, -342, -147], "600 K": [-775, -577, -378, -174], "900 K": [-788, -589, -390, -186]}, "third": {"300 K": [-742, -544, -346, -151], "600 K": [-777, -579, -380, -176], "900 K": [-790, -592, -393, -188]}}, "conductivity_over_relaxation_time_1e18_per_ohm_m_s": {"300 K": [0.0024, 0.024, 0.23, 2.0], "600 K": [0.0013, 0.013, 0.13, 1.1], "900 K": [0.00085, 0.0085, 0.084, 0.76]}, "conductivity_over_relaxation_time_by_axis_1e18_per_ohm_m_s": {"best conducting": {"300 K": [0.0035, 0.035, 0.35, 3.0], "600 K": [0.002, 0.02, 0.19, 1.7], "900 K": [0.0013, 0.013, 0.13, 1.2]}, "second": {"300 K": [0.0022, 0.022, 0.22, 1.8], "600 K": [0.0012, 0.012, 0.12, 1.0], "900 K": [0.00077, 0.0077, 0.076, 0.68]}, "third": {"300 K": [0.0013, 0.013, 0.13, 1.1], "600 K": [0.00073, 0.0073, 0.072, 0.64], "900 K": [0.00048, 0.0048, 0.047, 0.43]}}, "fermi_level_above_the_conduction_band_bottom_eV": {"300 K": [-0.17, -0.11, -0.05, 0.02], "600 K": [-0.4, -0.28, -0.16, -0.03], "900 K": [-0.63, -0.45, -0.27, -0.09]}, "conductivity_mass_in_electron_masses": {"300 K": [12, 12, 12, 14], "600 K": [22, 22, 22, 25], "900 K": [33, 33, 34, 37]}, "seebeck_mass_in_electron_masses": {"300 K": [6.8, 6.8, 6.8, 6.1], "600 K": [4.5, 4.5, 4.4, 3.9], "900 K": [3.3, 3.3, 3.3, 2.9]}, "highest_power_factor_over_relaxation_time_1e10_W_per_m_K2_s": {"300 K": 4.8, "600 K": 3.6, "900 K": 2.7}, "doping_at_that_power_factor_per_cm3": {"300 K": 6e+20, "600 K": 7e+20, "900 K": 9e+20}, "seebeck_coefficient_at_that_power_factor_microvolt_per_K": {"300 K": -189, "600 K": -204, "900 K": -203}, "gap_of_these_bands_eV": 4.18}, "structure": {"cell": {"a": 8.876, "b": 9.232, "c": 5.583, "beta": 122.79}, "sites": [["K", "2a", 0, 0, 0], ["K", "4b", 0.0341, 0.2831, 0.5446], ["V", "2a", 0.4019, 0, 0.9065], ["C", "2a", 0.7416, 0, 0.2595], ["O", "2a", 0.2971, 0, 0.5618], ["O", "2a", 0.6432, 0, 0.3637], ["O", "2a", 0.6518, 0, 0.9786], ["O", "2a", 0.9099, 0, 0.4076], ["O", "4b", 0.2888, 0.1395, -0.0028], ["O", "4b", 0.4258, 0.2073, 0.9705]], "relaxed_in": "r²SCAN", "starting_structure": "a measured one from the Crystallography Open Database"}, "ground_state": {"method": "r²SCAN", "program": "dft", "energy_above_hull_meV_per_atom": 56, "magnetic_order": "none"}, "notes_on_the_results": {"notes": ["The electrons are so heavy that they may hop rather than move in bands, which the calculation assumes.", "The bands are r²SCAN's, corrected by a fit to HSE06's own levels at 42 k-points. Near the edges the fit misses a point that is left out of it by about 1 meV, on average.", "The bands have a gap of 4.18 eV, against a gap of 2.70 eV in r²SCAN with spin–orbit coupling.", "Within 0.3 eV of their bottom, the conduction bands have minima at the zone-boundary point k = (1, 0, −0.5) (one valley). Here k is in the reciprocal axes of the conventional cell. Valleys with a barrier of under 15 meV between them count as one."]}, "run_times": {"this_property": ["r²SCAN+SOC single point with band energies, 4 runs (13 atoms, 48 k-points): from 10 s (bands at 4 k-points) to 12 s (bands at 40 k-points) on 16 vCPUs (AMD EPYC), summing to 45 s.", "Gaussian-process model of a hybrid's correction to the bands, 3 runs: 1 s each on 4 vCPUs, summing to 3 s.", "HSE06+SOC single point with band energies, 2 runs (13 atoms, 3×3×3 k-mesh, light settings): 83 s (bands at 14 k-points) and 1.8 min (bands at 18 k-points) on 16 vCPUs (AMD EPYC).", "BoltzTraP2, band interpolation and Boltzmann transport (13 atoms, 14 bands, 64 irreducible k-points): 6 s on 4 vCPUs (Intel Xeon).", "BoltzTraP2, band interpolation and search for valleys (13 atoms, 14 bands, 64 irreducible k-points): 2 s on 4 vCPUs (Intel Xeon).", "Together these used 63 vCPU-minutes."]}}